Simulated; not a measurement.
{"formula": "PtSi3P2", "space_group": "P1", "property": "spin–orbit splittings at the band edges", "method": {"name": "r²SCAN with spin–orbit coupling", "program": "dft", "known_error": "In our tests on 11 semiconductors with no atom heavier than tellurium, r²SCAN's split-off energies were typically 5% under the measured ones (in Carrier and Wei, arXiv:cond-mat/0403409), while its gaps are usually too narrow, and its spin splittings have had only one test against measurement (Sakano et al., arXiv:1205.3005)."}, "notes": ["The bands, and so the gap, were made self-consistent with spin–orbit coupling, with no atom moved.", "Coordinates of k are in the reciprocal axes of the conventional cell."], "values": {"r²SCAN_gap_without_the_coupling_eV": 0.71, "r²SCAN_gap_with_the_coupling_eV": 0.68, "valence_top_at": "near k = (0.38, −0.64, 0.23)", "conduction_bottom_at": "near k = (0.01, 0.01, −0.01)", "valence_spin_splitting_meV": 39, "conduction_spin_splitting_meV": 2, "conduction_spin_splitting_coefficient_α_eV_Å": 0.12}, "structure": {"cell": {"a": 4.867, "b": 5.502, "c": 8.104, "alpha": 91.51, "beta": 93.48, "gamma": 108.03}, "sites": [["Pt", "1a", 0, 0, 0], ["Pt", "1a", 0.1471, 0.283, 0.442], ["Si", "1a", 0.2045, 0.7375, 0.8379], ["Si", "1a", 0.3245, 0.0389, 0.2457], ["Si", "1a", 0.5012, 0.3093, 0.6743], ["Si", "1a", 0.7083, 0.6156, 0.1107], ["Si", "1a", 0.8134, 0.2471, 0.1961], ["Si", "1a", 0.8156, 0.8932, 0.5152], ["P", "1a", 0.339, 0.403, 0.9204], ["P", "1a", 0.4431, 0.682, 0.3273], ["P", "1a", 0.6424, 0.9779, 0.7593], ["P", "1a", 0.9427, 0.5555, 0.6046]], "relaxed_in": "r²SCAN", "starting_structure": "a calculated one from the Materials Project"}, "ground_state": {"method": "r²SCAN", "program": "dft", "energy_above_hull_meV_per_atom": 0, "magnetic_order": "none"}, "notes_on_the_results": {"notes": ["Without the coupling, neither edge is a threefold level that lies clear of the other bands, so no split-off energy is given.", "Spins at the valence edge: the band's two branches lie 39 meV apart, with their spins roughly along [1 −1 −3]. The edge is a valley away from the k-points at which time reversal makes them meet, so it has no Rashba coefficient. Of such points the band comes nearest to the edge at the zone-boundary point k = (0.5, −0.5, 0), 152 meV lower, near which its branches part by 2αk, with α of 0.23 eV Å roughly along [3 1 3] and next to nothing across it.", "Spins at the conduction edge: the band's two branches lie 2.1 meV apart. The edge lies 0.014 Å⁻¹ from Γ, where time reversal makes them meet, and under 1 meV lower than the band there. Near Γ they part by 2αk, with a linear coefficient α of 0.12 eV Å roughly along [2 −1 −3], 0.06 roughly along [1 3 0], and next to nothing at right angles to both. The spins mix Rashba's pattern with a radial one. Their component along any one axis makes up at most 78% of their squared length, with each direction of k weighted by its splitting squared.", "The remaining notes are on the crystal's structure and ground state.", "At its size, the gap in r²SCAN is typically 20 to 40% too narrow, by our tests, and can be under half the real one."]}, "run_times": {"this_property": ["r²SCAN+SOC single point with band energies (12 atoms, 80 k-points, with a search for the band edges): 6.1 min on 16 vCPUs (Intel Xeon)."]}}